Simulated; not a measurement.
{"formula": "Mg3AgGa", "space_group": "C2/m", "property": "orbital make-up of the electronic states", "method": {"name": "r²SCAN, with Löwdin's projections of the states", "program": "our DFT code", "known_error": "In our tests on 61 crystals, our DFT code and VASP agreed within 0.05 eV on a centre and 1 point on a share nine times in ten, but another choice of orbitals often changes a share by 10 to 60% of itself, and typically moves a centre by 0.1 eV, or by 0.3 for an early metal's d and 0.7 for a metal's p."}, "notes": ["Our DFT code projects the states on free atoms' orbitals, made orthogonal by Löwdin's method, and our own script averages over energy, so counts and shares are approximate.", "A shell's centre is the mean energy of the middle 80% of its filled states, over all its element's atoms, and its marks are the means around their 10% and 90% points. Its count includes its share of the bonds, so a formally empty shell has one too.", "Energies are from the Fermi level, and states are counted down to −12 eV, or −17 for Ga 4s and Ga 4p. A shell may have gaps between its marks, so its centre is a mean and needn't be a level. Weight in a distant band can pull a mark far out, and the centre too.", "Densities of states are of both spins, and are converged to about 5%, except beside narrow peaks and in dips. Those at the Fermi level are averaged over about 0.1 eV, so beside a steep edge they take in its tail."], "caution": "Some of these results are doubtful; see the notes after them.", "structure": {"cell": {"a": 10.448, "b": 4.833, "c": 7.982, "beta": 107.71}, "sites": [["Mg", "4i", 0.0708, 0, 0.3497], ["Mg", "4i", 0.2497, 0, 0.747], ["Mg", "4i", 0.4279, 0, 0.1449], ["Ag", "4i", 0.1404, 0, 0.0349], ["Ga", "4i", 0.3652, 0, 0.4623]], "relaxed_in": "r²SCAN", "starting_structure": "a calculated one from the Alexandria database"}, "values": {"filled_shells": {"Ag 4d": {"electrons_per_atom": 9.9, "centre_eV": -5.51, "lower_mark_eV": -6.0, "upper_mark_eV": -4.8}, "Ga 4s": {"electrons_per_atom": 1.6, "centre_eV": -6.14, "lower_mark_eV": -8.9, "upper_mark_eV": -1.6}, "Ga 4p": {"electrons_per_atom": 3.2, "centre_eV": -2.93, "lower_mark_eV": -6.5, "upper_mark_eV": -0.7}}, "states_at_the_fermi_level_per_eV_per_atom": 0.33, "mean_states_per_eV_per_atom_in_ranges_from_the_fermi_level": {"−1.5 to 0 eV": 0.31, "−0.3 to 0 eV": 0.32, "0 to 0.3 eV": 0.31, "0 to 1.5 eV": 0.34}, "shares_at_the_fermi_level_percent": {"Ga 4p": 28, "Ga 4s": 7, "Ag 4d": 2, "the rest": 63}, "states_at_the_fermi_level_per_eV_per_atom_of_its_element": {"Ag 4d": 0.033, "Ga 4s": 0.11, "Ga 4p": 0.46}}, "ground_state": {"method": "r²SCAN", "program": "our DFT code", "energy_above_hull_meV_per_atom": 61, "magnetic_order": "none"}, "notes_on_the_results": {"notes": ["Within 1.5 eV of the Fermi level the density of states, per eV and atom and averaged over about 0.1 eV, is highest (0.37) at +1.35 eV. Within 1.5 eV of the Fermi level it is lowest (0.27) at −0.65 eV.", "The rest of the states lies in shells that aren't named, such as most elements' outer s, or in no orbital, as between the atoms. At the Fermi level it is so large that the named shells are a poor description. Most metals' empty p shells aren't projected on, so their neighbours' counts and shares take in part of that weight."]}, "run_times": {"this_property": ["Our DFT code, r²SCAN single point with density of states (10 atoms, 320 k-points, 2,025-point k-mesh for the density of states): 33 s on 16 vCPUs (AMD EPYC)."]}}